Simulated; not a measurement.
{"formula": "KCa4(BO3)3", "space_group": "Ama2", "property": "point defect", "of": {"defect": "K on Ca's site", "site": ["Ca", "4a", 0, 0, 0.469]}, "method": {"name": "r²SCAN supercell at one k-point, searched from several starting structures in PBEsol, corrected for its size, and set against HSE06's band edges", "program": "VASP 6.6.1, with our DFT code for the band edges and the permittivity, and pydefect 0.10.1 for the correction"}, "notes": ["Only the nearest neighbours are listed, so longer bonds may be left out.", "The remaining notes are on the crystal's structure and ground state.", "The gap in r²SCAN is typically 20 to 30% too narrow, by our tests."], "caution": "Some of these results are doubtful; see the notes after them.", "structure": {"cell": {"a": 10.602, "b": 11.477, "c": 6.508}, "sites": [["K", "4b", 0.25, 0.0812, 0.0005], ["Ca", "4a", 0, 0, 0.469], ["Ca", "4b", 0.25, 0.3468, 0.2413], ["Ca", "8c", 0.0288, 0.2866, 0.6102], ["B", "4a", 0, 0, 0.8963], ["B", "4b", 0.25, 0.1211, 0.4438], ["B", "4b", 0.25, 0.3267, 0.8184], ["O", "4a", 0, 0, 0.1063], ["O", "4b", 0.25, 0.0342, 0.586], ["O", "4b", 0.25, 0.3523, 0.6134], ["O", "8c", 0.0264, 0.3983, 0.2909], ["O", "8c", 0.1376, 0.1657, 0.3636], ["O", "8c", 0.1379, 0.3087, 0.924]], "relaxed_in": "r²SCAN", "starting_structure": "a measured one from the Crystallography Open Database"}, "values": {"stable_charges": null, "transition_levels": null}, "ground_state": {"method": "r²SCAN", "program": "our DFT code", "energy_above_hull_meV_per_atom": 0, "magnetic_order": "none"}, "notes_on_the_results": {"notes": ["Charges from +1 to −1 were calculated, in a supercell of 102 atoms whose images lie 10.6 Å apart. There, at one mean-value k-point, away from Γ, VASP relaxed ten defect structures with PBEsol, and then, with r²SCAN, the best at each charge that the defect held. A relaxation stops, often at its first step in the second functional, once it is predicted to gain under 4 meV more in the first or 8 meV in the second, and that gain is counted. One that runs out of steps may have up to 50 meV left. The size correction (after Kumagai and Oba) uses a static permittivity of 9 to 25 by axis. Of three sites it is on the one that is lowest at a charge of −1, by 0.03 and 0.12 eV in PBEsol. Its other charges were started only there, and on another site its levels may differ.", "The band edges are HSE06's, by our DFT code, 6.5 eV apart. Aligned by the mean electrostatic potential, HSE06's valence-band top lies 0.81 eV below r²SCAN's, and its conduction-band bottom 0.26 eV above r²SCAN's, whose gap is 5.42 eV with the supercell's settings. Unless it is said below, a deep level stays put while those edges move, so its depth changes by that edge's shift.", "The defect's levels aren't settled, since at a charge of +1 a run didn't finish or didn't settle.", "The study goes on without counting those runs of the defect, so none of the numbers below is settled. That leaves no calculated state at a charge of +1, though one there may be stable. It may lie far lower, so any formation energy below may be far too high, and any charge beyond those that were calculated is a guess. As the Fermi level rises through the gap, the defect's charge goes from 0 to −1. (0/−1) lies 1.55 eV above the valence-band top and 4.94 eV below the conduction-band bottom: its hole traps itself on a single O (one with 1 B, 2 Ca and 2 K neighbours). That comes from the closed shell's own orbital, counted from the band edge, which avoids the self-interaction that spreads such a carrier. This level moves with that edge, so HSE06's shift is no part of its depth.", "At a charge of −1, it has 9 O at 2.47 to 2.91 Å and 1 B at 2.89 Å, where Ca had 9 O at 2.36 to 2.79 Å and 1 B at 2.78 Å. At a charge of 0 the defect has the trapped hole. 72% of its orbital is on one O, with 22% in all on two more O nearby. The first O's bond to B, of 1.36 Å, lengthens by 0.03 Å, its 2 bonds to Ca, of 2.41 to 2.69 Å, lengthen by between 0.24 and 0.44 Å, and its 2 bonds to K, of 2.73 to 2.91 Å, shorten by 0.01 Å. The O moves 0.27 Å relative to those neighbours.", "Formation energy, not settled: −0.33 eV with the Fermi level in mid-gap (1.36 eV at the valence-band top and −3.57 eV at the conduction-band bottom), under the conditions of growth that favour the defect most, with chemical potentials, counted from the elements at 0 K, of −2.01 eV for K and −5.65 eV for Ca, in equilibrium with O₂ gas at 1000 K and 1 bar, solid KCaBO₃ from Alexandria and solid KBO₂ from the Materials Project. Under the conditions that favour it least, it costs 2.46 eV more. Where the energy is below zero, the defect would form until it had moved the Fermi level.", "At a charge of 0 the defect can capture an electron from the conduction-band bottom, which frees 4.94 eV. Its luminescence isn't settled, since its levels aren't, so these numbers are only for information. The atoms then move, by 2.8 amu^½ Å in mass-weighted distance, and give 1.31 eV to phonons, so the emission peaks at 3.62 eV. Of that relaxation, 0.46 eV is the correction for the cell's size, mostly for the ions' polarisation beyond it. The motion and its forces are only those within the cell. By the forces that set off that motion, the phonons' mean energy is 83 meV, and so the Huang–Rhys factor is 16. That makes the band 0.78 eV wide at half its height in the cold, and 0.81 eV at 300 K. The two states' parabolas cross 2.5 eV up, which is the classical barrier to capture without light. Any error in HSE06's gap passes into these energies.", "At a charge of +1 at least one starting structure didn't settle, or rearranged the whole cell, and is left out."], "on_the_method": {"known_error": "This sort of defect wasn't checked systematically, but donors' levels deeper than 0.1 eV were 0.4 eV from measured ones on average, and anion vacancies' 0.6 eV; formation energies were 0.5 eV off for Schottky and Frenkel pairs, nearly all in halides, and a like calculation of neutral oxygen vacancies was 0.8 eV off."}}, "run_times": {"this_property": ["Our DFT code, r²SCAN single point (34 atoms, 24 k-points): 20 s on 4 vCPUs (AMD EPYC).", "Our DFT code, HSE06 single point with band energies (34 atoms, 18 k-points, bands at 3 k-points): 2.5 min on 16 vCPUs (AMD EPYC).", "Our DFT code, r²SCAN single point with band energies (34 atoms, 75 k-points, bands at 4 k-points): 12 s on 16 vCPUs (AMD EPYC).", "Our DFT code, r²SCAN DFPT Γ-point phonons, permittivity and Born charges with their ground state (34 atoms, 24 k-points, further k-points of its own for the field's response): 1.7 min on 16 vCPUs (AMD EPYC).", "pydefect, finite-size charge corrections, 15 runs: 2 to 4 s each on 4 vCPUs, summing to 40 s.", "Its runs, timed or not, include those on the perfect crystal, and any on an element, but not those behind its hull of competing phases."]}}